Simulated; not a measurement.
{"conductor": "MoSi2 (C11b)", "boundary": "(101)[010] symmetric tilt boundary", "disorientation_deg": 44, "series": ["The resistance of grain boundaries in MoSi2 (C11b): symmetric tilt about [010]", "The resistance of grain boundaries in MoSi2 (C11b): twins by 180° about the boundary's normal", "The resistance of the (101)[010] symmetric tilt boundary in C11b conductors"], "method": "Landauer transmission at zero bias between two semi-infinite perfect crystals, from plane-wave PAW DFT in our DFT code, in r²SCAN, PBEsol and LAK (the meta-GGA of Lebeda, Aschebrock and Kümmel), all on one structure. The junction's potential comes from a slab of 71 atoms, with about 25 Å or more of each crystal, k-points that span 38 Å or more, a Gaussian smearing of 0.1 eV and no search for lower electronic states. The program then solved that slab again with Fermi–Dirac occupations at 300 K, on k-points that it chose for an error of 1% in the resistance (751 inequivalent ones in r²SCAN, where the table of runs counts the first run's). Each crystal's potential comes from a bulk run of its own. The plane waves fade out smoothly around 450 eV in r²SCAN, 300 eV in PBEsol and 570 eV in LAK. The conductance per area, G, is averaged over the electrons' energies at 300 K, with the atoms at rest, and is summed over 1,421 inequivalent k-points in r²SCAN, which the program refined. With G₁ and G₂ the perfect crystals' ballistic conductances, the specific resistance is 1/G − (1/G₁ + 1/G₂)/2, a formula that takes the arriving electrons' directions to be randomised. 1 fΩ m² is 10⁻¹⁵ Ω m².", "structure_found_by": "The clean boundary is flat, ordered and at 0 K. 1,047 trials on interatomic potentials, ranked by the learned potential PET-MAD, proposed its forms, at the crystal's own composition. r²SCAN relaxed the best in a periodic bicrystal, whose boundaries are about 15 Å apart, and this is the lowest that ended soundly, or the simplest that ties with it. It was then set between two perfect crystals at r²SCAN's lattice, which were held at the offset of that bicrystal's grains, and r²SCAN relaxed the 21 Å between them again, in a slab with about 7 Å or more of each.", "tests": "On 15 ordered grain boundaries in 11 conductors, 25 Å of each crystal in the slab changed the resistance by at most 0.5%. Relaxing a region about 10 Å thicker around each of those boundaries changed its resistance by at most 2%. As a second code, SIESTA with TBtrans repeated 200 of our smaller ordered boundaries in PBEsol, on the same structures and by the same formula. Of those, 95 had a guest, and 183 were drawn at random. It gave no result on 2 more. Our DFT code's whole resistance differed from SIESTA's by a median 1.3%, and by at most 20%.", "lab_check": "We found no usable measurement of the resistance of a boundary or fault in such a compound. On elemental metals' clean boundaries this method missed its lab check, as in earlier studies, since real polycrystals resisted up to several times as much.", "doubts": ["Some of these results are doubtful; see the notes after them."], "results": {"r²SCAN": {"specific_resistance_fOhm_m2": 3.01, "conductance_per_fOhm_m2": 0.09152, "perfect_crystal's_ballistic_conductance_per_fOhm_m2": 0.126, "percent_of_channels_reflected": 27.5, "program's_estimate_of_the_k_sum's_error_in_the_conductance_percent": 0.4}, "PBEsol": {"specific_resistance_fOhm_m2": 2.75, "conductance_per_fOhm_m2": 0.1008, "perfect_crystal's_ballistic_conductance_per_fOhm_m2": 0.14, "percent_of_channels_reflected": 27.7, "program's_estimate_of_the_k_sum's_error_in_the_conductance_percent": 0.4}, "LAK": {"specific_resistance_fOhm_m2": 3.38, "conductance_per_fOhm_m2": 0.08187, "perfect_crystal's_ballistic_conductance_per_fOhm_m2": 0.113, "percent_of_channels_reflected": 27.7, "program's_estimate_of_the_k_sum's_error_in_the_conductance_percent": 0.5}}, "range_across_methods_as_percent_of_their_mean": 20.7, "resistivity_that_one_such_boundary_across_a_line_every_10_nm_would_add_uOhm_cm": {"r²SCAN": 30.1, "PBEsol": 27.5, "LAK": 33.8}, "copper_calculated_likewise": {"boundary": "Σ5 (210)[001] symmetric tilt boundary", "specific_resistance_fOhm_m2": {"r²SCAN": 0.142, "PBEsol": 0.14, "LAK": 0.146}, "this_boundary's_over_that": {"r²SCAN": 21, "PBEsol": 20, "LAK": 23}}, "the_boundary": {"about": "In r²SCAN, for the clean boundary in the periodic bicrystal. A bond joins unlike atoms within 3.28 Å. An atom is disturbed if its neighbours lie, as a root mean square, over a tenth of the shortest bond from their places in either grain.", "lattice_constants_A": [3.202, 3.202, 7.818], "energy_J_m2": 0.573, "excess_volume_A3_per_A2": 0.07, "repeat's_area_A2": 13.5, "the_boundary's_plane_is": "a mirror", "disturbed_atoms_per_nm2": 37.0, "net_bonds_missing_per_nm2": 0.0, "shortest_distances_A": {"bicrystal": {"Mo–Mo": 3.2, "Mo–Si": 2.54, "Si–Si": 2.26}, "bulk": {"Mo–Mo": 3.2, "Mo–Si": 2.6, "Si–Si": 2.58}}}, "its_electrons": {"method": "r²SCAN", "percent_reflected_at_0.15_eV_below_the_Fermi_level_at_it_and_0.15_eV_above": [37, 27, 28], "least_and_most_Bader_charge_e": {"between_the_crystals": {"Si": [-0.13, -0.07], "Mo": [0.15, 0.31]}, "in_the_lower_crystal": {"Mo": 0.16, "Si": -0.08}}}, "structure": {"repeat_in_the_plane_A": [[3.2018, 0.0, 0.0], [-1.6009, 4.2242, 0.0]], "lower_crystal": {"fills_the_heights_below_A": 4.482, "vectors_A": [[3.2018, 0.0, 0.0], [1.6009, 4.2242, 0.0], [0.0, -1.2134, 2.9629]], "atoms_A": [["Mo", 0.0, 0.607, 5.963], ["Si", 0.0, 3.033, 6.957], ["Si", 0.0, 5.416, 7.933]]}, "atoms_between_A": [["Si", 1.601, 2.407, 4.961], ["Mo", 0.0, 0.608, 5.967], ["Si", 0.0, 3.036, 6.954], ["Si", 1.601, 1.194, 7.929], ["Mo", 1.601, 3.62, 8.931], ["Si", 0.0, 1.822, 9.913], ["Si", 0.0, 4.211, 10.899], ["Mo", 1.601, 2.407, 11.89], ["Si", 0.0, 0.607, 12.938], ["Si", 0.0, 3.032, 13.76], ["Mo", 1.601, 1.202, 14.89], ["Si", 0.0, 3.032, 16.019], ["Si", 0.0, 0.607, 16.841], ["Mo", 1.601, 2.407, 17.89], ["Si", 0.0, 4.211, 18.881], ["Si", 0.0, 1.822, 19.866], ["Mo", 1.601, 3.62, 20.848], ["Si", 1.601, 1.194, 21.85], ["Si", 0.0, 3.036, 22.825], ["Mo", 0.0, 0.608, 23.812], ["Si", 1.601, 2.407, 24.818]], "upper_crystal": {"fills_the_heights_above_A": 25.297, "vectors_A": [[-3.2018, 0.0, 0.0], [-1.6009, -4.2242, 0.0], [0.0, 1.2134, 2.9629]], "atoms_A": [["Mo", 1.601, 3.617, 20.853], ["Si", 1.601, 1.192, 21.846], ["Si", 1.601, -1.192, 22.822]]}}, "notes_on_the_results": {"doubts": ["In r²SCAN, PBEsol and LAK: a crystal has few channels. ", "In the transmission's longer slab r²SCAN leaves a force of 0.13 eV/Å on a relaxed atom."]}, "run_times": ["r²SCAN relaxation between two leads, in our DFT code (35 atoms): 38 s on 16 vCPUs (AMD EPYC).", "r²SCAN transmission in our DFT code (71 atoms): 138 s on one H200.", "PBEsol transmission in our DFT code (71 atoms): 106 s on one H200.", "LAK transmission in our DFT code (71 atoms): 223 s on one H200."]}